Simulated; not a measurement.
{"formula": "V2CuAl", "space_group": "P2_1/m", "property": "surface energy and work function", "of": {"face": "(0 0 1)", "termination": "CuAl, with 2 V at 2.14 Å beneath it as cut"}, "method": {"name": "r²SCAN on a slab", "program": "dft", "known_error": "In our r²SCAN tests, work functions were 0.2 eV too low on average and up to 0.7 (37 faces of 16 crystals), and five elements' mean surface energies within 21% of measurement; compounds' are untested."}, "notes": ["The surface stress is rough: in our test on one face of a metal, it went from 0.8 to 1.9 N/m with the mesh and the thickness.", "The cut breaks 16.0 Al–Al (2.71 Å), 16.0 Cu–Al (2.75 Å) and 16.0 Cu–Cu (2.59 Å) bonds per nm², for the two new faces together.", "The slab is bare and stoichiometric. A learned potential (PET-OMat) chose its cut and starting positions, from which r²SCAN relaxed it. A reconstruction may have been missed, and no other thickness was tried."], "values": {"surface_energy_J_per_m2": 1.45, "work_function_eV": 5.03, "tensile_surface_stress_averaged_over_directions_N_per_m": 2.6, "outer_atoms_move_out_from_slab_middle_A": {"Al": 0.09, "Cu": -0.12}}, "structure": {"cell": {"a": 3.975, "b": 3.137, "c": 8.455, "beta": 91.35}, "sites": [["V", "2e", 0.0061, 0.25, 0.1186], ["V", "2e", 0.4938, 0.25, 0.8753], ["Cu", "2e", 0.5242, 0.25, 0.3786], ["Al", "2e", 0.9771, 0.25, 0.6299]], "relaxed_in": "r²SCAN", "starting_structure": "a calculated one from the Alexandria database", "slab": {"atoms": 16, "thickness_A": 16.9, "surface_cell": {"a": 3.14, "b": 3.98, "gamma": 90.0}}}, "ground_state": {"method": "r²SCAN", "program": "dft", "energy_above_hull_meV_per_atom": 80, "magnetic_order": "none"}, "run_times": {"this_property": ["The learned potential PET-OMat, first guess at the structure, which DFT may not use (8 atoms): 7 s on 4 vCPUs (AMD EPYC).", "The learned potential PET-OMat, screening and relaxations of candidate slabs, 3 runs (at most 112 atoms): from 36 s (1 face) to 2.3 min (14 faces) on 16 vCPUs, summing to 3.8 min.", "r²SCAN relaxation in a fixed cell, 4 runs (cell with vacuum): from 21 s (16 atoms, 120 k-points, 5 steps) to 2.3 min (48 atoms, 24 k-points, 6 steps) on 16 vCPUs (AMD EPYC), summing to 4.2 min.", "r²SCAN single point, 8 runs: from 13 s (8 atoms, 2,142 k-points) to 92 s (48 atoms, 54 k-points, cell with vacuum) on 16 vCPUs, summing to 5.1 min.", "Together these used 3.5 vCPU-hours.", "These runs were for 4 cuts of its faces together."]}}